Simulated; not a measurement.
{"formula": "Cu2HgI3Cl", "space_group": "Cm", "property": "band gap", "method": {"name": "HSE06, without phonons or spin–orbit coupling, but for the values that name the coupling", "program": "dft", "known_error": "In our tests on 80 compounds of Cu or Ag, HSE06 missed the measured gap by 0.35 eV on average, and was usually too narrow."}, "notes": ["The change that spin–orbit coupling makes to the gap is from HSE06 made self-consistent with it.", "The remaining notes are on the crystal's structure and ground state.", "r²SCAN binds monovalent Cu in halides too weakly against divalent Cu and the metal, by 0.3 to 0.5 eV for each Cu atom in our tests against measurement. So it makes the real CuCl, CuBr and CuI unstable, and halides with less Cu too stable."], "values": {"band_gap_eV": 1.47, "gap_type": "direct", "valence_top_at": "Γ", "conduction_bottom_at": "Γ", "least_direct_gap_eV": 1.47, "band_gap_with_spin_orbit_eV": 1.31, "least_direct_gap_with_spin_orbit_eV": 1.31}, "structure": {"cell": {"a": 8.296, "b": 8.268, "c": 6.204, "beta": 94.38}, "sites": [["Cu", "4b", 0, 0.2286, 0], ["Hg", "2a", 0.2786, 0, 0.4936], ["I", "2a", 0.525, 0, 0.2184], ["I", "4b", 0.2334, 0.271, 0.751], ["Cl", "2a", 1.0072, 0, 0.2104]], "relaxed_in": "r²SCAN+rVV10", "starting_structure": "a calculated one from the Open Quantum Materials Database"}, "ground_state": {"method": "r²SCAN+rVV10", "program": "dft", "energy_above_hull_meV_per_atom": 33, "band_gap_eV": 0.57, "band_gap_with_spin_orbit_eV": 0.5, "magnetic_order": "none"}, "notes_on_the_results": {"notes": ["The coupling changes the ground state's gap by at most a third, and on average narrows its direct gaps by under a third of the least one, so the bands are taken not to be inverted by it."]}, "run_times": {"this_property": ["HSE06 single point with band energies, 2 runs (7 atoms): 32 s (45 k-points, bands at 6 k-points) and 61 s (100 k-points, bands at 5 k-points) on 16 vCPUs (Intel Xeon).", "HSE06+SOC single point with band energies (7 atoms, 45 k-points, bands at 1 k-point): 75 s on 16 vCPUs (AMD EPYC).", "Together these used 45 vCPU-minutes."]}}